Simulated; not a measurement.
{"formula": "MoTe2", "space_group": "R3m", "property": "a calculation that gave no result", "of": {"calculation": "the study of a defect in HSE06", "settings": {"put": "Re", "on": "Mo"}}, "method": {"name": "the study of a defect in HSE06, for the crystal as relaxed in r²SCAN+rVV10", "program": "VASP 6.6.1"}, "notes": ["The remaining notes are on the crystal's structure and ground state.", "Without spin–orbit coupling, a narrow gap in r²SCAN+rVV10 of a compound of Sb, Te, Hg or Tl can be too wide as well as too narrow."], "structure": {"cell": {"a": 3.546, "c": 21.336}, "sites": [["Mo", "3a", 0, 0, 0], ["Te", "3a", 0, 0, 0.2494], ["Te", "3a", 0, 0, 0.4174]], "relaxed_in": "r²SCAN+rVV10", "starting_structure": "a calculated one from the Alexandria database"}, "ground_state": {"method": "r²SCAN+rVV10", "program": "our DFT code", "energy_above_hull_meV_per_atom": 0, "magnetic_order": "none"}, "notes_on_the_results": {"notes": ["Not enough of the hybrid's runs finished soundly to give an energy."]}, "run_times": {"this_calculation": ["Our DFT code, r²SCAN single point, 2 runs (3 atoms): 6 s (196 k-points) and 7 s (578 k-points) on 4 vCPUs (AMD EPYC).", "Our DFT code, r²SCAN single point with band energies, 3 runs (3 atoms): from 7 s (196 k-points, bands at 95 k-points) to 7 s (256 k-points, bands at 4 k-points) on 4 vCPUs (AMD EPYC), summing to 21 s.", "Our DFT code, HSE06 single point with band energies (3 atoms, 256 k-points, bands at 4 k-points): 49 s on 16 vCPUs (AMD EPYC).", "Our DFT code, r²SCAN DFPT Γ-point phonons, permittivity and Born charges with their ground state (3 atoms, 338 k-points, further k-points of its own for the field's response): 42 s on 4 vCPUs (AMD EPYC).", "pydefect, finite-size charge corrections, 13 runs: 2 to 3 s each on 4 vCPUs (AMD EPYC), summing to 34 s."]}}